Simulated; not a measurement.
{"material": "amorphous SiO₂/largely crystalline HfO₂ with an oxide layer of 75% Mg and 25% Zr", "family": "dipole layers between amorphous silica and largely crystalline hafnia", "design": {"dopant": "Zr", "codopant": "Mg", "share": 75}, "added_cations_1e14_per_cm2": {"Mg": 5.44, "Zr": 1.81}, "method": "Learned potentials made this structure. NEP89 quenched the two films, and PET-MAD relaxed them, and then, with every mass set to 25 u, melted the middle of the stack at 5000 K, held it at 3200 K for 4.5 ps, cooled it to 1400 K in 9 ps and then to 100 K, and relaxed it. r²SCAN at 500 eV (PAW, Γ point, dipole correction) then relaxed it for up to 12 steps, towards 0.12 eV/Å. Atoms tagged 0 stayed where the potentials put them, and those tagged 2 moved as one body. The undoped stacks' and crystalline oxides' values were calculated beforehand in the DFT code, with the same PAW files. A threshold shift is the vacuum step of a blank, which is the same stack with a layer of HfO₂, less this stack's.", "check_against_measurements": "This method missed its check: for six elements, differences between mean shifts were 0.32 V off, where 0.25 was allowed and predicting no change gives 0.44. That supports a large change's direction, and not its size. The other quantities are unchecked. No measured shift was compared for Zr.", "limits": "There is no silicon channel, gate metal or fixed charge, and the layer was put at the interface by hand. The potentials have no explicit long-range electrostatics. PET-MAD's energies favour large dipoles more than r²SCAN's do, so it probably exaggerates differences between layers. The slab's free faces can set its gap. The melt's height is fixed by an assumed volume for each oxide, which the added thickness mostly repeats.", "note": "This is one small glass. Its step scatters from glass to glass by 0.6 to 1.2 V, depending on the layer, so only the mean of many is a prediction. A state's shares are as the DFT code divides it among the atoms, and another division would give other shares.", "zero_of_the_shifts": "The blank only adds HfO₂ to HfO₂, which should shift nothing, yet its vacuum step lies 0.26 ± 0.05 V from that of the stack with no layer, for an unknown cause. So the zero of these shifts is unsure by about that much, and those from the blank were mostly more negative than the measured ones. This layer's mean shift is negative from the blank and positive from the stack with no layer, so the calculation doesn't show which way it moves a threshold.", "threshold_shift_of_all_cells_V": {"mean": -0.155, "standard_error": 0.074, "cells": 128, "mean_from_the_stack_with_no_layer": 0.11}, "r2SCAN": {"vacuum_step_hafnia_less_silica_eV": -2.424, "slab_gap_eV": 2.084, "highest_filled_state_shares": {"O": 0.95, "Si": 0.04, "Hf": 0.0, "Mg": 0.01, "Zr": 0.0}, "lowest_empty_state_shares": {"O": 0.42, "Si": 0.0, "Hf": 0.57, "Mg": 0.01, "Zr": 0.0}, "threshold_shift_V": 1.97, "largest_force_left_eV_per_angstrom": 0.097, "dopants": {"Mg": {"effective_coordination_number": 4.58, "oxygen_bond_angstrom": 2.073, "share_of_its_oxygens_on_Si": 0.5, "share_of_its_oxygens_on_Hf": 0.62}, "Zr": {"effective_coordination_number": 4.92, "oxygen_bond_angstrom": 2.053, "share_of_its_oxygens_on_Si": 0.55, "share_of_its_oxygens_on_Hf": 0.55}}, "Si_O_Si_bridges": 38, "oxygens_on_one_Si": 20, "O_O_bonds": 0}, "structure_from_the_learned_potentials": {"cell_angstrom": [10.5, 10.5, 29.0], "elements": "O O Si Si Si O O O Si O O Si O O Si O Si O Si Si O O O O O Si O Si O O O O Si O Si Si O O Si O O O O Si O O O O O O Si O O Si O O O O O O Si O Si O Si Si O O O Si Si O O O O O O O Hf O O Hf O Hf O Hf Hf O Hf O Hf Hf O O Hf O O O Hf O O O O O O Hf O O Hf O O Hf O O Hf O Hf O Hf O Hf Hf Hf O Hf O Hf O O O Hf O O O O O O O O O Hf O O Hf O O Mg O Zr O O O Mg O Mg O Mg O Mg Mg O Zr", "tags": "111000111001100110111010000111100000001000100111101011110011111010111000221111211121221112211211222122211221112111112111122122111212121122111112111111111111111111", "positions_angstrom": [[5.554, 10.48, 11.331], [9.93, 9.975, 11.703], [3.308, 4.722, 11.406], [5.177, 0.056, 7.139], [10.236, 8.836, 7.525], [8.065, 0.122, 8.838], [1.017, 6.412, 17.713], [3.505, 1.16, 10.446], [8.464, 0.202, 15.304], [1.141, 4.42, 7.918], [4.697, 5.555, 5.958], [2.698, 3.477, 15.74], [0.125, 7.722, 11.31], [2.021, 5.082, 5.554], [1.091, 3.98, 6.352], [3.39, 6.248, 12.04], [4.843, 9.989, 12.721], [6.965, 6.523, 7.102], [0.311, 9.211, 10.582], [5.737, 3.898, 9.783], [0.899, 6.382, 9.405], [5.476, 10.496, 8.702], [8.689, 6.677, 9.602], [4.266, 1.364, 6.74], [8.49, 2.088, 7.109], [3.159, 6.142, 6.084], [2.283, 10.496, 5.768], [5.048, 0.835, 10.021], [1.518, 4.602, 15.577], [0.742, 1.662, 10.425], [4.875, 4.36, 11.098], [9.384, 10.019, 6.729], [2.674, 8.983, 6.282], [4.204, 9.258, 6.859], [2.622, 1.268, 6.752], [8.585, 3.684, 6.765], [8.774, 4.814, 7.946], [2.877, 6.382, 7.671], [2.019, 0.838, 9.915], [6.706, 0.15, 6.532], [2.934, 7.616, 5.4], [1.292, 8.655, 7.113], [1.807, 9.762, 10.389], [8.154, 0.487, 7.26], [1.854, 2.555, 6.174], [2.275, 3.791, 12.135], [2.924, 4.771, 9.822], [5.26, 9.101, 16.253], [7.248, 4.053, 10.339], [9.471, 7.399, 7.332], [7.629, 3.398, 11.796], [7.084, 4.106, 6.174], [5.91, 9.095, 13.611], [9.388, 5.202, 12.956], [7.271, 1.571, 18.35], [4.264, 7.216, 14.364], [10.009, 3.853, 5.919], [5.543, 4.683, 8.322], [3.609, 8.91, 12.48], [10.096, 5.218, 11.442], [10.118, 6.441, 10.358], [6.585, 7.012, 15.223], [3.21, 7.457, 13.081], [2.164, 1.002, 8.312], [5.529, 8.221, 14.917], [2.068, 5.464, 8.734], [10.183, 3.94, 13.644], [5.611, 2.298, 9.621], [8.936, 2.485, 11.553], [8.352, 6.4, 7.964], [6.032, 5.204, 6.848], [10.206, 9.215, 9.105], [9.406, 3.323, 21.955], [1.9, 10.183, 21.337], [9.785, 1.878, 19.86], [0.347, 2.927, 17.678], [6.347, 3.893, 15.425], [1.723, 7.38, 13.766], [3.343, 8.584, 21.785], [2.319, 8.705, 16.383], [5.015, 3.237, 19.058], [1.723, 6.874, 15.93], [9.985, 8.667, 23.6], [6.015, 3.707, 20.802], [1.931, 1.588, 23.261], [3.112, 1.547, 21.599], [9.18, 1.512, 17.873], [4.926, 5.567, 20.675], [1.323, 0.055, 16.013], [4.16, 3.365, 21.751], [8.717, 1.404, 21.751], [1.408, 9.993, 19.338], [0.045, 8.489, 19.41], [6.841, 4.739, 22.496], [6.067, 10.172, 20.616], [4.985, 0.164, 18.951], [9.797, 7.017, 21.714], [7.243, 7.73, 23.526], [5.968, 6.603, 22.575], [2.315, 1.754, 19.726], [9.911, 10.158, 21.46], [1.536, 3.539, 21.462], [2.012, 8.635, 23.415], [6.81, 1.892, 21.074], [9.801, 1.183, 15.612], [0.657, 6.91, 23.175], [1.754, 6.799, 21.476], [2.732, 8.49, 19.664], [6.823, 6.7, 19.117], [2.425, 5.078, 19.661], [1.923, 5.014, 23.484], [3.856, 1.732, 18.15], [9.349, 5.225, 15.887], [4.979, 7.268, 18.643], [10.243, 3.499, 15.652], [4.434, 0.741, 13.65], [8.75, 5.227, 21.716], [8.188, 7.227, 17.747], [0.711, 3.362, 19.559], [1.054, 10.023, 14.168], [0.831, 6.677, 19.592], [3.054, 5.16, 21.776], [0.543, 3.372, 23.156], [6.083, 5.187, 17.795], [8.413, 8.526, 22.121], [9.927, 1.406, 23.443], [10.374, 8.648, 13.46], [10.183, 5.053, 20.014], [7.526, 4.708, 19.923], [7.41, 10.32, 22.119], [4.096, 5.355, 18.404], [9.947, 5.197, 23.496], [8.728, 9.451, 14.335], [5.427, 8.375, 21.338], [7.473, 6.879, 21.129], [7.486, 9.053, 19.697], [3.973, 6.75, 22.837], [4.338, 0.008, 22.023], [3.205, 3.559, 17.325], [0.093, 10.449, 17.794], [6.604, 3.284, 17.29], [2.645, 0.162, 17.746], [8.535, 3.09, 16.804], [0.719, 10.256, 23.049], [7.144, 1.061, 15.016], [3.586, 6.107, 16.638], [0.473, 3.084, 11.783], [6.451, 2.61, 12.595], [8.622, 6.956, 15.714], [7.877, 4.71, 12.758], [5.181, 1.786, 16.647], [10.384, 7.931, 15.626], [5.098, 5.443, 15.3], [9.352, 6.697, 13.58], [3.892, 8.716, 17.721], [8.198, 10.135, 16.864], [6.262, 0.134, 17.138], [3.934, 3.706, 14.741], [8.97, 8.946, 18.313], [9.112, 0.923, 10.348], [1.916, 2.025, 15.623], [5.582, 2.27, 14.311]]}, "structure_after_r2SCAN": {"cell_angstrom": [10.5, 10.5, 29.0], "elements": "O O Si Si Si O O O Si O O Si O O Si O Si O Si Si O O O O O Si O Si O O O O Si O Si Si O O Si O O O O Si O O O O O O Si O O Si O O O O O O Si O Si O Si Si O O O Si Si O O O O O O O Hf O O Hf O Hf O Hf Hf O Hf O Hf Hf O O Hf O O O Hf O O O O O O Hf O O Hf O O Hf O O Hf O Hf O Hf O Hf Hf Hf O Hf O Hf O O O Hf O O O O O O O O O Hf O O Hf O O Mg O Zr O O O Mg O Mg O Mg O Mg Mg O Zr", "tags": "111000111001100110111010000111100000001000100111101011110011111010111000221111211121221112211211222122211221112111112111122122111212121122111112111111111111111111", "positions_angstrom": [[5.718, 10.577, 11.29], [10.05, 10.015, 11.677], [3.373, 4.742, 11.384], [5.177, 0.056, 7.139], [10.236, 8.836, 7.525], [8.065, 0.122, 8.838], [1.324, 6.469, 17.579], [3.586, 1.172, 10.442], [8.721, 0.245, 15.188], [1.141, 4.42, 7.918], [4.697, 5.555, 5.958], [2.954, 3.547, 15.575], [0.198, 7.751, 11.27], [2.021, 5.082, 5.554], [1.091, 3.98, 6.352], [3.528, 6.295, 11.937], [5.024, 10.048, 12.654], [6.965, 6.523, 7.102], [0.387, 9.234, 10.535], [5.791, 3.915, 9.758], [0.925, 6.439, 9.348], [5.476, 10.496, 8.702], [8.707, 6.695, 9.598], [4.266, 1.364, 6.74], [8.49, 2.088, 7.109], [3.159, 6.142, 6.084], [2.283, 10.496, 5.768], [5.128, 0.878, 9.994], [1.786, 4.676, 15.409], [0.838, 1.647, 10.441], [4.917, 4.341, 11.065], [9.384, 10.019, 6.729], [2.674, 8.983, 6.282], [4.204, 9.258, 6.859], [2.622, 1.268, 6.752], [8.585, 3.684, 6.765], [8.774, 4.814, 7.946], [2.877, 6.382, 7.671], [2.105, 0.832, 9.909], [6.706, 0.15, 6.532], [2.934, 7.616, 5.4], [1.292, 8.655, 7.113], [1.892, 9.742, 10.339], [8.154, 0.487, 7.26], [1.854, 2.555, 6.174], [2.36, 3.84, 12.175], [2.901, 4.75, 9.827], [5.526, 9.167, 16.119], [7.299, 4.127, 10.293], [9.471, 7.399, 7.332], [7.748, 3.461, 11.711], [7.084, 4.106, 6.174], [6.13, 9.16, 13.489], [9.519, 5.236, 12.875], [7.557, 1.64, 18.215], [4.494, 7.285, 14.225], [10.009, 3.853, 5.919], [5.543, 4.683, 8.322], [3.81, 8.968, 12.366], [10.195, 5.246, 11.364], [10.158, 6.487, 10.307], [6.824, 7.071, 15.093], [3.416, 7.516, 12.958], [2.164, 1.002, 8.312], [5.767, 8.276, 14.786], [2.068, 5.464, 8.734], [10.314, 3.972, 13.552], [5.694, 2.322, 9.57], [9.048, 2.554, 11.45], [8.352, 6.4, 7.964], [6.032, 5.204, 6.848], [10.206, 9.215, 9.105], [9.726, 3.425, 21.787], [2.22, 10.286, 21.169], [10.105, 1.968, 19.709], [0.63, 2.994, 17.525], [6.606, 3.943, 15.299], [1.936, 7.447, 13.657], [3.662, 8.686, 21.617], [2.594, 8.772, 16.237], [5.308, 3.313, 18.901], [1.982, 6.945, 15.784], [10.304, 8.77, 23.432], [6.325, 3.803, 20.645], [2.251, 1.691, 23.094], [3.432, 1.649, 21.431], [9.462, 1.581, 17.732], [5.256, 5.678, 20.523], [1.595, 0.124, 15.855], [4.48, 3.468, 21.583], [9.037, 1.507, 21.583], [1.704, 10.077, 19.182], [0.351, 8.57, 19.262], [7.161, 4.842, 22.328], [6.389, 10.288, 20.452], [5.273, 0.263, 18.802], [10.117, 7.12, 21.546], [7.563, 7.832, 23.358], [6.288, 6.706, 22.407], [2.619, 1.869, 19.569], [10.231, 10.261, 21.292], [1.855, 3.642, 21.294], [2.332, 8.737, 23.247], [7.12, 2.0, 20.927], [10.063, 1.222, 15.476], [0.977, 7.012, 23.007], [2.074, 6.901, 21.308], [3.039, 8.585, 19.506], [7.082, 6.766, 18.973], [2.742, 5.186, 19.508], [2.243, 5.117, 23.316], [4.137, 1.818, 17.987], [9.657, 5.327, 15.823], [5.245, 7.345, 18.476], [10.498, 3.59, 15.526], [4.6, 0.763, 13.631], [9.07, 5.329, 21.548], [8.462, 7.304, 17.638], [1.033, 3.45, 19.38], [1.28, 10.067, 14.037], [1.126, 6.76, 19.446], [3.374, 5.262, 21.608], [0.862, 3.474, 22.988], [6.367, 5.268, 17.648], [8.733, 8.629, 21.954], [10.246, 1.509, 23.275], [10.587, 8.69, 13.356], [10.492, 5.136, 19.863], [7.825, 4.797, 19.748], [7.73, 10.422, 21.951], [4.375, 5.443, 18.214], [10.267, 5.3, 23.328], [8.934, 9.45, 14.263], [5.747, 8.477, 21.17], [7.794, 6.981, 20.959], [7.806, 9.172, 19.562], [4.292, 6.853, 22.669], [4.658, 0.11, 21.855], [3.474, 3.635, 17.16], [0.379, 10.523, 17.65], [6.891, 3.361, 17.15], [2.932, 0.242, 17.6], [8.81, 3.158, 16.666], [1.038, 10.359, 22.881], [7.399, 1.101, 14.906], [3.864, 6.172, 16.461], [0.585, 3.12, 11.705], [6.59, 2.641, 12.497], [8.871, 7.034, 15.606], [8.001, 4.761, 12.696], [5.46, 1.854, 16.498], [10.637, 8.0, 15.534], [5.366, 5.496, 15.103], [9.539, 6.723, 13.513], [4.164, 8.803, 17.573], [8.475, 10.199, 16.752], [6.541, 0.206, 16.984], [4.198, 3.77, 14.585], [9.273, 9.014, 18.169], [9.178, 0.938, 10.296], [2.19, 2.092, 15.473], [5.787, 2.291, 14.227]]}, "run_times": ["melt and quench of 2 cells with the learned potential PET-MAD, 64 runs (162 atoms): 2,016 to 4,498 s each on 4 vCPUs (AMD EPYC, Intel Xeon).", "r²SCAN relaxation, 128 runs (162 atoms): 100 to 1,011 s each on 16 vCPUs (AMD EPYC, Intel Xeon).", "HSE06 single point, 4 runs (162 atoms): 415 to 846 s each on 16 vCPUs (AMD EPYC, Intel Xeon)."]}